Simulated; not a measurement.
{"formula": "CsRbTl2Cl4", "space_group": "P2/m", "property": "electric field gradients and quadrupole couplings", "method": {"name": "r²SCAN+rVV10", "program": "dft", "known_error": "In our tests on 74 crystals, 83 quadrupole couplings of various elements lay typically 10% from the measured ones, and within 25% four times in five, though small ones can be far off."}, "notes": ["The gradients are for atoms at rest. Vzz is the tensor's principal value of largest size. A coupling is the size of eQVzz/h, for the isotope's tabulated quadrupole moment Q (Stone, IAEA, INDC(NDS)-0833, 2021). A site's number counts its element's sites in the structure's order.", "Spin–orbit coupling is left out, which can move the gradients at and beside Tl. In our tests it moved some heavy elements' by next to nothing, and Bi's in Bi₂Se₃ by over half.", "We haven't compared a gradient at Tl1 and Tl2 with measurement, so the known error doesn't cover it.", "The remaining notes are on the crystal's structure and ground state.", "Without spin–orbit coupling, the gap in r²SCAN+rVV10 of a halide of Tl or Pb is typically about 10% too narrow.", "With spin–orbit coupling a gap in r²SCAN+rVV10 is usually too narrow, so it needn't be nearer the real one than the gap without."], "caution": "Some of these results are doubtful; see the notes after them.", "structure": {"cell": {"a": 7.98, "b": 4.64, "c": 8.059, "beta": 109.58}, "sites": [["Cs", "1a", 0, 0, 0], ["Rb", "1f", 0, 0.5, 0.5], ["Tl", "1e", 0.5, 0.5, 0], ["Tl", "1g", 0.5, 0, 0.5], ["Cl", "2m", 0.2604, 0, 0.7464], ["Cl", "2n", 0.2664, 0.5, 0.2627]], "relaxed_in": "r²SCAN+rVV10", "starting_structure": "a calculated one from the Alexandria database"}, "values": {"sites": {"Cs": {"Vzz_1e21_V_per_m2": -2.17, "asymmetry": 0.89, "isotope": "133Cs", "quadrupole_coupling_size_MHz": 0.18, "highest_NQR_line_MHz": 0.035}, "Rb": {"Vzz_1e21_V_per_m2": -1.32, "asymmetry": 0.63, "isotope": "87Rb", "quadrupole_coupling_size_MHz": 4.25, "highest_NQR_line_MHz": 2.26}, "Tl1": {"Vzz_1e21_V_per_m2": 2.13, "asymmetry": 0.65}, "Tl2": {"Vzz_1e21_V_per_m2": 1.74, "asymmetry": 0.79}, "Cl1": {"Vzz_1e21_V_per_m2": -0.79, "asymmetry": 0.11, "Vzz_axis": "along its bonds to Cs and Tl", "isotope": "35Cl", "quadrupole_coupling_size_MHz": 1.57, "highest_NQR_line_MHz": 0.786}, "Cl2": {"Vzz_1e21_V_per_m2": 0.8, "asymmetry": 0.28, "Vzz_axis": "along its bonds to Rb and Tl", "isotope": "35Cl", "quadrupole_coupling_size_MHz": 1.57, "highest_NQR_line_MHz": 0.796}}}, "ground_state": {"method": "r²SCAN+rVV10", "program": "dft", "energy_above_hull_meV_per_atom": 40, "magnetic_order": "none"}, "notes_on_the_results": {"notes": ["By Löwdin's projections, Cl1's p orbital along the axis of Vzz holds 1.84 electrons, and the two across it 1.87 each on average; Cl2's p orbital along the axis of Vzz holds 1.85 electrons, and the two across it 1.83 each on average. These counts move charge from anions to cations, so they compare only between sites with like neighbours, and to about 0.03 electron. In our tests an imbalance of under 0.2 electron followed the gradient poorly.", "Where the asymmetry is near 1, Vzz's sign and axis say little."]}, "run_times": {"this_property": ["r²SCAN+rVV10 single point with electric field gradients (8 atoms, 128 k-points): 36 s on 4 vCPUs (Intel Xeon).", "r²SCAN+rVV10 single point (8 atoms, 128 k-points): 28 s on 4 vCPUs (Intel Xeon).", "Together these used 4.3 vCPU-minutes."]}}